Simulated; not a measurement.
{"formula": "Ti4GeSi7", "space_group": "I2_12_12_1", "property": "pair of antisites", "of": {"defect": "Ge and Si on each other's sites", "charge": 0}, "method": {"name": "r²SCAN supercell, relaxed in a fixed cell", "program": "dft", "known_error": "It wasn't checked against measurement; in seven tests a larger cell changed it by up to 0.34 eV, and may change it by more where the two atoms aren't neighbours or leave their sites."}, "notes": ["Two nearby atoms of unlike elements, from among Ge, Si and Ti, were exchanged in a supercell of 96 atoms that repeats every 11.9 Å, and all atoms were relaxed in the fixed cell.", "An element's sites are numbered in the order in which the structure lists them."], "values": {"energy_to_exchange_two_nearby_atoms_eV": -0.01}, "structure": {"cell": {"a": 8.28, "b": 8.553, "c": 9.618}, "sites": [["Ti", "4a", 0.2494, 0, 0.25], ["Ti", "4b", 0.25, 0.5006, 0], ["Ti", "4c", 0, 0.25, 0.3747], ["Ti", "4c", 0, 0.25, 0.8766], ["Ge", "4a", 0.5862, 0, 0.25], ["Si", "4a", 0.9164, 0, 0.25], ["Si", "8d", 0.0894, 0.0015, 0.0031], ["Si", "8d", 0.1624, 0.2509, 0.1257], ["Si", "8d", 0.1633, 0.2461, 0.6218]], "relaxed_in": "r²SCAN", "starting_structure": "an ordered model of a disordered alloy, made by putting other elements into a structure from the Materials Project or the Crystallography Open Database and relaxing it with the learned potential PET-OMat"}, "ground_state": {"method": "r²SCAN", "program": "dft", "energy_above_hull_meV_per_atom": 45, "magnetic_order": "none"}, "notes_on_the_results": {"notes": ["The cheapest pair is Ge–Si4 (2.58 Å), whose exchange takes −0.01 eV. Since that is below zero, the crystal is lower with some atoms exchanged than in this order.", "The mean distance to the atoms that were nearest to each site goes from 2.70 to 2.68 Å with Si on Ge's site (5 Ti, 4 Si and 1 Ge, which end at 2.50 to 2.83 Å) and from 2.66 to 2.69 Å with Ge on Si4's site (5 Ti and 4 Si, which end at 2.57 to 2.81 Å).", "A learned potential (PET-OMat) gave DFT its first guesses, and found no other low minimum by pushing the atoms around this pair, leaving aside any in which it goes back. Also relaxed: Ge–Si3 (3.21 Å), 0.01 eV higher; Ge–Si1 (2.73 Å), 0.01 eV higher; Ge–Si2 (2.84 Å), 0.03 eV higher. Further pairs were relaxed only with that potential, which puts Si3–Ti2 (2.56 Å), Si4–Ti1 (2.54 Å), Si2–Ti4 (2.56 Å) and 21 more higher, though it can misrank them."]}, "run_times": {"this_property": ["The learned potential PET-OMat, relaxations of a supercell with an antisite pair (96 atoms, 28 defect positions): 60 s on 16 vCPUs (AMD EPYC).", "r²SCAN relaxation in a fixed cell, 5 runs (96 atoms, 16 k-points, 4 steps): 82 to 95 s each on 16 vCPUs (AMD EPYC), summing to 7.3 min.", "r²SCAN single point, 12 runs (96 atoms): from 1.7 min (16 k-points, spin-polarised) to 7.8 min (5×5×5 k-mesh) on 16 vCPUs (AMD EPYC), summing to 46 min.", "r²SCAN single point, 2 runs (24 atoms): 23 s (4×4×4 k-mesh) and 2.1 min (500 k-points) on 4 vCPUs.", "Together these used 15 vCPU-hours.", "Its runs, timed or not, include those on the perfect crystal."]}}